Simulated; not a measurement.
{"formula": "Rb2NbSe3", "space_group": "P-1", "property": "Bader charges", "method": {"name": "r²SCAN+rVV10, with Bader's analysis of the density", "program": "our DFT code", "known_error": "In our tests on over 100 crystals, our DFT code's and VASP's mean charges of an element differed by 0.01 e in the median, and by about 0.3 e at most, in perchlorates, where our DFT code's match a calculation with all the electrons."}, "notes": ["Sites are numbered by element in the order of the structure's list, and are given only where an element's atoms differ by 0.05 e or more.", "A Bader charge is not an oxidation state: in a salt it's usually smaller, and in an alloy it also counts how the atoms share the space.", "Our own script averages the atoms' charges, and gives any maximum of the density on a bond between two like atoms of a non-metal or metalloid to those atoms.", "The remaining notes are on the crystal's structure and ground state.", "The gap in r²SCAN+rVV10 is typically 20 to 30% too narrow, by our tests."], "values": {"mean_charges_e": {"Rb": 0.82, "Nb": 1.5, "Se": -1.04}, "charges_of_unlike_sites_e": {"Se1": -1.09, "Se2": -0.99, "Se3": -1.06}, "mean_basin_volumes_Å3": {"Rb": 29.8, "Nb": 17.0, "Se": 43.8}}, "structure": {"cell": {"a": 7.255, "b": 7.736, "c": 8.817, "alpha": 73.89, "beta": 68.94, "gamma": 66.37}, "sites": [["Rb", "2i", 0.0859, 0.1925, 0.1408], ["Rb", "2i", 0.3483, 0.5578, 0.3077], ["Nb", "2i", 0.3765, 0.052, 0.6677], ["Se", "2i", 0.1544, 0.3712, 0.7196], ["Se", "2i", 0.2657, 0.9363, 0.488], ["Se", "2i", 0.3933, 0.8196, 0.9124]], "relaxed_in": "r²SCAN+rVV10", "starting_structure": "a calculated one from the Open Quantum Materials Database"}, "ground_state": {"method": "r²SCAN+rVV10", "program": "our DFT code", "energy_above_hull_meV_per_atom": 29, "magnetic_order": "none"}, "run_times": {"this_property": ["Our DFT code, r²SCAN+rVV10 single point with Bader charges (12 atoms, 100 k-points): 14 s on 16 vCPUs (AMD EPYC)."]}}